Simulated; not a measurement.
{"material": "amorphous SiO₂/largely crystalline HfO₂ with an oxide layer of 75% Na and 25% Ga", "family": "dipole layers between amorphous silica and largely crystalline hafnia", "design": {"dopant": "Ga", "codopant": "Na", "share": 75}, "added_cations_1e14_per_cm2": {"Ga": 1.81, "Na": 5.44}, "method": "Learned potentials made this structure. NEP89 quenched the two films, and PET-MAD relaxed them, and then, with every mass set to 25 u, melted the middle of the stack at 5000 K, held it at 3200 K for 4.5 ps, cooled it to 1400 K in 9 ps and then to 100 K, and relaxed it. r²SCAN at 500 eV (PAW, Γ point, dipole correction) then relaxed it for up to 12 steps, towards 0.12 eV/Å. Atoms tagged 0 stayed where the potentials put them, and those tagged 2 moved as one body. The undoped stacks' and crystalline oxides' values were calculated beforehand in the DFT code, with the same PAW files. A threshold shift is the vacuum step of a blank, which is the same stack with a layer of HfO₂, less this stack's.", "check_against_measurements": "This method missed its check: for six elements, differences between mean shifts were 0.32 V off, where 0.25 was allowed and predicting no change gives 0.44. That supports a large change's direction, and not its size. The other quantities are unchecked. No measured shift was compared for Ga. No measured shift was compared for Na.", "limits": "There is no silicon channel, gate metal or fixed charge, and the layer was put at the interface by hand. The potentials have no explicit long-range electrostatics. PET-MAD's energies favour large dipoles more than r²SCAN's do, so it probably exaggerates differences between layers. The slab's free faces can set its gap. The melt's height is fixed by an assumed volume for each oxide, which the added thickness mostly repeats.", "note": "This is one small glass. Its step scatters from glass to glass by 0.6 to 1.2 V, depending on the layer, so only the mean of many is a prediction. A state's shares are as the DFT code divides it among the atoms, and another division would give other shares.", "zero_of_the_shifts": "The blank only adds HfO₂ to HfO₂, which should shift nothing, yet its vacuum step lies 0.26 ± 0.05 V from that of the stack with no layer, for an unknown cause. So the zero of these shifts is unsure by about that much, and those from the blank were mostly more negative than the measured ones.", "threshold_shift_of_all_cells_V": {"mean": -1.174, "standard_error": 0.081, "cells": 125, "mean_from_the_stack_with_no_layer": -0.91}, "r2SCAN": {"vacuum_step_hafnia_less_silica_eV": 0.468, "slab_gap_eV": 3.749, "highest_filled_state_shares": {"O": 0.96, "Si": 0.0, "Hf": 0.04, "Na": 0.0, "Ga": 0.0}, "lowest_empty_state_shares": {"O": 0.65, "Si": 0.17, "Hf": 0.07, "Na": 0.07, "Ga": 0.05}, "threshold_shift_V": -2.056, "largest_force_left_eV_per_angstrom": 0.11, "dopants": {"Ga": {"effective_coordination_number": 3.85, "oxygen_bond_angstrom": 1.877, "share_of_its_oxygens_on_Si": 0.12, "share_of_its_oxygens_on_Hf": 0.88}, "Na": {"effective_coordination_number": 4.5, "oxygen_bond_angstrom": 2.4, "share_of_its_oxygens_on_Si": 0.38, "share_of_its_oxygens_on_Hf": 0.76}}, "Si_O_Si_bridges": 45, "oxygens_on_one_Si": 7, "O_O_bonds": 0}, "structure_from_the_learned_potentials": {"cell_angstrom": [10.5, 10.5, 28.0], "elements": "O Si O O Si O O O O O O O Si Si O O Si Si O O Si O O O O O O Si Si O Si Si O Si Si Si O Si O O O Si Si O O O O O Si Si O O Si Si O O O O O O Si O O O O Si O O O O Si O O O O Hf O O Hf O O O O O O O Hf O O O O O O Hf O O O O Hf O O O Hf Hf O O Hf Hf O O O O O O O O Hf O Hf O Hf Hf O Hf O Hf O Hf O Hf Hf O Hf O O Hf O Hf Hf O O Hf O Hf O O Na Na O Na Na Na O Na Ga O Ga O", "tags": "11101010001001110000010010011111101100010101111100010010000101001011001012222211221111222121212211221211112221111112122212222121211121212221121111111111111111", "positions_angstrom": [[0.36, 7.205, 14.224], [2.497, 5.253, 11.949], [9.935, 2.389, 11.208], [10.174, 3.996, 5.214], [4.839, 2.151, 11.184], [6.128, 1.006, 5.692], [5.864, 1.292, 10.301], [4.032, 7.667, 8.315], [0.287, 7.834, 7.53], [8.171, 8.088, 7.879], [3.689, 1.147, 11.702], [9.475, 1.37, 5.605], [5.433, 10.312, 6.586], [3.085, 3.966, 9.448], [9.78, 8.351, 9.853], [8.284, 0.536, 11.961], [9.619, 8.668, 8.28], [2.504, 10.096, 6.848], [2.319, 4.42, 5.592], [2.261, 8.677, 6.046], [0.765, 8.012, 5.985], [7.074, 6.836, 10.02], [1.303, 0.606, 6.475], [10.314, 9.224, 5.375], [8.436, 6.209, 12.407], [5.412, 8.695, 6.269], [7.575, 3.194, 5.516], [1.596, 8.046, 13.266], [3.872, 10.016, 12.005], [2.838, 5.305, 10.344], [7.082, 6.714, 11.651], [9.194, 0.982, 10.707], [10.196, 4.475, 9.859], [4.936, 7.294, 7.011], [5.293, 4.471, 12.948], [0.582, 3.42, 10.718], [6.409, 2.52, 7.818], [6.594, 1.3, 8.879], [6.242, 6.45, 7.458], [1.78, 2.984, 9.714], [8.523, 5.543, 8.438], [0.507, 9.038, 10.727], [10.264, 0.127, 6.259], [8.191, 1.21, 9.424], [1.156, 4.26, 11.994], [2.515, 9.382, 12.564], [5.902, 5.624, 11.997], [6.766, 8.171, 12.213], [9.132, 2.937, 5.922], [0.816, 5.0, 5.846], [6.099, 10.469, 8.069], [1.817, 8.26, 10.107], [6.217, 2.586, 6.193], [9.75, 4.507, 8.312], [2.158, 6.715, 12.412], [9.269, 3.171, 7.527], [0.504, 5.069, 7.444], [4.152, 6.164, 6.135], [0.719, 6.55, 5.282], [4.178, 9.27, 10.539], [3.755, 4.588, 6.365], [3.648, 4.569, 12.86], [2.544, 9.824, 8.44], [3.454, 4.271, 7.929], [0.071, 0.098, 10.498], [7.463, 6.754, 8.451], [4.325, 3.246, 10.137], [8.69, 9.015, 14.134], [3.888, 0.28, 6.445], [4.923, 3.544, 5.867], [3.221, 8.683, 9.365], [9.679, 10.195, 7.722], [0.641, 10.018, 15.638], [2.576, 2.307, 20.766], [10.35, 2.299, 20.961], [3.98, 7.548, 21.256], [2.608, 0.55, 22.717], [7.86, 0.551, 22.717], [9.614, 5.966, 18.282], [1.299, 0.882, 18.213], [10.344, 5.795, 20.965], [7.854, 4.05, 22.732], [9.366, 4.005, 19.01], [2.325, 5.804, 16.416], [1.018, 6.656, 18.371], [4.71, 5.987, 17.191], [9.227, 4.046, 21.256], [2.604, 4.047, 22.727], [0.17, 0.544, 22.776], [2.487, 8.934, 17.318], [2.568, 5.793, 20.769], [3.844, 4.001, 19.032], [7.818, 5.793, 20.771], [2.945, 5.783, 18.384], [7.827, 2.309, 20.77], [10.351, 9.294, 20.957], [7.131, 0.513, 14.908], [3.743, 7.475, 19.155], [1.318, 2.298, 22.348], [7.857, 7.546, 22.722], [8.518, 4.753, 14.732], [5.416, 7.553, 22.786], [4.342, 9.214, 18.304], [9.19, 10.425, 15.609], [3.505, 1.424, 16.635], [6.241, 2.856, 16.535], [3.98, 4.05, 21.256], [6.569, 2.301, 22.353], [5.097, 9.298, 20.964], [6.522, 0.483, 18.077], [9.206, 0.565, 19.158], [5.113, 9.988, 13.048], [8.983, 7.644, 19.114], [6.23, 8.291, 18.518], [3.926, 0.508, 19.142], [0.166, 7.547, 22.781], [1.295, 7.41, 16.139], [5.42, 0.55, 22.779], [9.232, 7.544, 21.253], [5.413, 4.05, 22.785], [7.841, 9.574, 18.701], [3.986, 0.552, 21.252], [2.605, 7.546, 22.723], [6.564, 5.799, 22.356], [5.101, 2.302, 20.963], [2.877, 2.247, 18.564], [5.094, 5.801, 20.97], [8.816, 6.763, 14.499], [2.575, 9.297, 20.768], [7.179, 9.865, 13.131], [6.392, 6.868, 17.104], [9.785, 6.682, 16.396], [1.317, 9.294, 22.348], [0.305, 8.509, 12.218], [7.827, 9.297, 20.769], [10.186, 2.216, 18.28], [0.163, 4.045, 22.782], [9.237, 0.546, 21.251], [6.567, 9.298, 22.35], [9.436, 1.732, 16.546], [7.586, 5.324, 17.381], [1.313, 5.794, 22.352], [8.593, 9.217, 16.937], [5.729, 0.913, 16.35], [1.364, 3.431, 18.07], [5.665, 2.973, 12.337], [3.828, 4.36, 15.641], [10.266, 6.405, 11.187], [5.721, 4.547, 14.47], [4.696, 8.178, 14.581], [1.023, 9.037, 19.074], [8.492, 3.552, 12.863], [4.978, 9.494, 16.439], [6.77, 3.187, 18.843], [2.051, 0.117, 16.633], [6.945, 7.179, 15.241], [7.133, 4.236, 15.773], [2.505, 8.094, 14.648]]}, "structure_after_r2SCAN": {"cell_angstrom": [10.5, 10.5, 28.0], "elements": "O Si O O Si O O O O O O O Si Si O O Si Si O O Si O O O O O O Si Si O Si Si O Si Si Si O Si O O O Si Si O O O O O Si Si O O Si Si O O O O O O Si O O O O Si O O O O Si O O O O Hf O O Hf O O O O O O O Hf O O O O O O Hf O O O O Hf O O O Hf Hf O O Hf Hf O O O O O O O O Hf O Hf O Hf Hf O Hf O Hf O Hf O Hf Hf O Hf O O Hf O Hf Hf O O Hf O Hf O O Na Na O Na Na Na O Na Ga O Ga O", "tags": "11101010001001110000010010011111101100010101111100010010000101001011001012222211221111222121212211221211112221111112122212222121211121212221121111111111111111", "positions_angstrom": [[0.197, 7.099, 14.148], [2.393, 5.183, 11.895], [9.858, 2.316, 11.175], [10.174, 3.996, 5.214], [4.721, 2.028, 11.154], [6.128, 1.006, 5.692], [5.84, 1.264, 10.287], [4.032, 7.667, 8.315], [0.287, 7.834, 7.53], [8.171, 8.088, 7.879], [3.554, 1.015, 11.6], [9.475, 1.37, 5.605], [5.433, 10.312, 6.586], [3.014, 3.902, 9.417], [9.752, 8.34, 9.849], [8.275, 0.283, 11.84], [9.619, 8.668, 8.28], [2.504, 10.096, 6.848], [2.319, 4.42, 5.592], [2.261, 8.677, 6.046], [0.765, 8.012, 5.985], [7.022, 6.864, 9.999], [1.303, 0.606, 6.475], [10.314, 9.224, 5.375], [8.36, 6.147, 12.317], [5.412, 8.695, 6.269], [7.575, 3.194, 5.516], [1.473, 7.943, 13.249], [3.8, 9.917, 11.995], [2.744, 5.241, 10.293], [6.965, 6.579, 11.613], [9.175, 0.893, 10.665], [10.15, 4.428, 9.866], [4.936, 7.294, 7.011], [5.198, 4.348, 12.885], [0.525, 3.322, 10.679], [6.409, 2.52, 7.818], [6.594, 1.3, 8.879], [6.242, 6.45, 7.458], [1.691, 2.923, 9.613], [8.523, 5.543, 8.438], [0.488, 9.024, 10.716], [10.264, 0.127, 6.259], [8.18, 1.197, 9.388], [1.123, 4.111, 11.963], [2.487, 9.236, 12.573], [5.935, 5.313, 11.808], [6.443, 7.905, 12.331], [9.132, 2.937, 5.922], [0.816, 5.0, 5.846], [6.099, 10.469, 8.069], [1.778, 8.24, 10.073], [6.217, 2.586, 6.193], [9.75, 4.507, 8.312], [1.93, 6.622, 12.304], [9.269, 3.171, 7.527], [0.504, 5.069, 7.444], [4.152, 6.164, 6.135], [0.719, 6.55, 5.282], [4.16, 9.177, 10.539], [3.755, 4.588, 6.365], [3.58, 4.578, 12.786], [2.544, 9.824, 8.44], [3.454, 4.271, 7.929], [0.093, 0.084, 10.421], [7.463, 6.754, 8.451], [4.22, 3.141, 10.114], [8.502, 8.772, 14.064], [3.888, 0.28, 6.445], [4.923, 3.544, 5.867], [3.192, 8.654, 9.358], [9.679, 10.195, 7.722], [0.582, 10.258, 15.106], [2.322, 1.97, 20.546], [10.096, 1.961, 20.74], [3.726, 7.211, 21.036], [2.354, 0.213, 22.496], [7.606, 0.213, 22.497], [9.488, 5.589, 18.141], [1.1, 0.644, 17.921], [10.09, 5.458, 20.745], [7.6, 3.712, 22.511], [9.154, 3.672, 18.871], [2.217, 5.461, 16.242], [0.859, 6.372, 18.187], [4.58, 5.564, 17.134], [8.973, 3.708, 21.036], [2.35, 3.71, 22.506], [-0.084, 0.206, 22.555], [2.157, 8.733, 17.099], [2.314, 5.456, 20.548], [3.689, 3.645, 18.849], [7.564, 5.456, 20.55], [2.748, 5.404, 18.238], [7.573, 1.972, 20.55], [10.097, 8.956, 20.737], [7.072, 0.316, 14.738], [3.512, 7.154, 18.915], [1.064, 1.961, 22.128], [7.603, 7.209, 22.501], [8.364, 4.562, 14.525], [5.162, 7.216, 22.566], [4.051, 8.908, 18.063], [9.144, 10.317, 15.44], [3.323, 1.284, 16.416], [5.986, 2.624, 16.252], [3.726, 3.712, 21.035], [6.315, 1.964, 22.133], [4.843, 8.961, 20.744], [6.528, 0.207, 17.715], [9.029, 0.262, 18.975], [5.048, 9.974, 13.013], [8.673, 7.248, 18.853], [6.015, 8.103, 18.227], [3.741, 0.196, 18.901], [-0.088, 7.209, 22.56], [1.17, 7.052, 16.047], [5.166, 0.212, 22.558], [8.978, 7.207, 21.033], [5.159, 3.712, 22.564], [7.743, 9.244, 18.433], [3.732, 0.214, 21.032], [2.351, 7.209, 22.503], [6.31, 5.461, 22.136], [4.847, 1.965, 20.743], [2.672, 1.95, 18.351], [4.84, 5.464, 20.749], [8.658, 6.592, 14.484], [2.321, 8.96, 20.547], [7.093, 9.681, 13.022], [6.26, 6.422, 17.168], [9.67, 6.3, 16.258], [1.063, 8.956, 22.128], [0.236, 8.531, 12.206], [7.573, 8.959, 20.548], [9.996, 1.936, 18.155], [-0.091, 3.708, 22.562], [8.983, 0.208, 21.03], [6.313, 8.961, 22.13], [9.194, 1.59, 16.424], [7.501, 4.878, 17.244], [1.059, 5.456, 22.132], [8.962, 9.072, 16.869], [5.583, 0.66, 16.1], [1.177, 3.239, 18.006], [5.462, 2.798, 12.379], [3.822, 3.884, 15.647], [10.226, 6.397, 11.226], [5.614, 4.519, 14.392], [4.649, 7.884, 14.461], [0.693, 8.918, 18.803], [8.369, 3.73, 12.515], [4.634, 9.364, 16.219], [6.567, 2.818, 18.602], [1.921, -0.062, 16.302], [6.851, 6.959, 15.382], [7.041, 3.951, 15.593], [2.4, 7.857, 14.6]]}, "run_times": ["melt and quench of 2 cells with the learned potential PET-MAD, 64 runs (158 atoms): 2,685 to 6,241 s each on 4 vCPUs (AMD EPYC, Intel Xeon).", "r²SCAN relaxation, 125 runs (158 atoms): 138 to 780 s each on 16 vCPUs (AMD EPYC, Intel Xeon).", "HSE06 single point, 4 runs (158 atoms): 514 to 1,085 s each on 16 vCPUs (AMD EPYC, Intel Xeon)."]}